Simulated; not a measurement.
{"material": "amorphous SiO₂/largely crystalline HfO₂ with an oxide layer of 50% Nb and 50% Sn", "family": "dipole layers between amorphous silica and largely crystalline hafnia", "design": {"dopant": "Sn", "codopant": "Nb", "share": 50}, "added_cations_1e14_per_cm2": {"Nb": 3.63, "Sn": 3.63}, "method": "Learned potentials made this structure. NEP89 quenched the two films, and PET-MAD relaxed them, and then, with every mass set to 25 u, melted the middle of the stack at 5000 K, held it at 3200 K for 4.5 ps, cooled it to 1400 K in 9 ps and then to 100 K, and relaxed it. r²SCAN at 500 eV (PAW, Γ point, dipole correction) then relaxed it for up to 12 steps, towards 0.12 eV/Å. Atoms tagged 0 stayed where the potentials put them, and those tagged 2 moved as one body. The undoped stacks' and crystalline oxides' values were calculated beforehand in the DFT code, with the same PAW files. A threshold shift is the vacuum step of a blank, which is the same stack with a layer of HfO₂, less this stack's.", "check_against_measurements": "This method missed its check: for six elements, differences between mean shifts were 0.32 V off, where 0.25 was allowed and predicting no change gives 0.44. That supports a large change's direction, and not its size. The other quantities are unchecked. No measured shift was compared for Nb. No measured shift was compared for Sn.", "limits": "There is no silicon channel, gate metal or fixed charge, and the layer was put at the interface by hand. The potentials have no explicit long-range electrostatics. PET-MAD's energies favour large dipoles more than r²SCAN's do, so it probably exaggerates differences between layers. The slab's free faces can set its gap. The melt's height is fixed by an assumed volume for each oxide, which the added thickness mostly repeats.", "note": "This is one small glass. Its step scatters from glass to glass by 0.6 to 1.2 V, depending on the layer, so only the mean of many is a prediction. A state's shares are as the DFT code divides it among the atoms, and another division would give other shares.", "zero_of_the_shifts": "The blank only adds HfO₂ to HfO₂, which should shift nothing, yet its vacuum step lies 0.26 ± 0.05 V from that of the stack with no layer, for an unknown cause. So the zero of these shifts is unsure by about that much, and those from the blank were mostly more negative than the measured ones. This layer's mean shift is negative from the blank and positive from the stack with no layer, so the calculation doesn't show which way it moves a threshold.", "threshold_shift_of_all_cells_V": {"mean": -0.095, "standard_error": 0.073, "cells": 119, "mean_from_the_stack_with_no_layer": 0.182}, "r2SCAN": {"vacuum_step_hafnia_less_silica_eV": -1.366, "slab_gap_eV": 3.134, "highest_filled_state_shares": {"Si": 0.0, "O": 0.94, "Hf": 0.05, "Sn": 0.0, "Nb": 0.01}, "lowest_empty_state_shares": {"Si": 0.01, "O": 0.32, "Hf": 0.03, "Sn": 0.04, "Nb": 0.61}, "threshold_shift_V": 0.515, "largest_force_left_eV_per_angstrom": 0.076, "dopants": {"Nb": {"effective_coordination_number": 4.9, "oxygen_bond_angstrom": 1.932, "share_of_its_oxygens_on_Si": 0.16, "share_of_its_oxygens_on_Hf": 0.58}, "Sn": {"effective_coordination_number": 4.76, "oxygen_bond_angstrom": 1.993, "share_of_its_oxygens_on_Si": 0.59, "share_of_its_oxygens_on_Hf": 0.12}}, "Si_O_Si_bridges": 41, "oxygens_on_one_Si": 14, "O_O_bonds": 0}, "structure_from_the_learned_potentials": {"cell_angstrom": [10.5, 10.5, 30.0], "elements": "Si O Si O O O O O O Si O O O O Si Si O Si O Si O O O O Si O Si Si O O Si O O Si Si Si O O O Si O Si O O O Si Si Si Si O O O O O O O O O O O Si Si O O Si O O Si O O O O O O O Hf Hf O O Hf O O O Hf O O Hf O Hf O O Hf O Hf O O Hf Hf O O Hf O O Hf O O O O Hf Hf Hf O O O O O Hf O Hf O O O O O O O O Hf Hf O O O Hf Hf Hf O O O O O O Hf Hf O Sn O O O O O O Sn O Nb O O Nb Sn Nb O O O Sn Nb O O O O O O", "tags": "00010100001101010001111001111001111101100101001000011001000111011110001111212111112121212121211111221211212122221112212222211211122122121222122211111111111111111111111111", "positions_angstrom": [[9.522, 5.212, 6.616], [1.116, 10.161, 7.827], [8.882, 2.516, 6.61], [0.839, 1.814, 16.558], [2.77, 6.05, 5.784], [8.262, 2.842, 12.511], [8.828, 3.955, 5.833], [6.67, 3.954, 9.182], [2.35, 8.626, 5.902], [1.227, 9.735, 6.237], [10.272, 8.819, 12.321], [9.663, 5.031, 12.65], [7.623, 1.512, 6.343], [4.527, 8.266, 10.309], [9.323, 7.994, 6.556], [3.406, 4.406, 9.35], [2.025, 3.406, 5.522], [4.542, 7.228, 9.067], [2.175, 1.933, 7.572], [10.022, 0.98, 16.989], [8.582, 0.082, 10.968], [0.02, 1.316, 9.177], [3.647, 1.611, 18.55], [5.944, 7.46, 8.248], [6.15, 8.318, 6.868], [2.357, 8.912, 11.635], [8.809, 9.065, 11.62], [10.009, 7.929, 9.626], [2.301, 1.326, 10.161], [8.635, 5.38, 7.984], [1.447, 2.0, 6.115], [6.934, 9.788, 15.542], [6.322, 1.944, 11.015], [4.28, 6.949, 14.353], [9.482, 3.685, 11.813], [1.88, 2.659, 11.11], [1.71, 0.561, 5.394], [4.338, 3.142, 9.688], [4.383, 5.371, 14.529], [3.375, 7.465, 6.352], [9.518, 6.581, 5.774], [6.712, 2.37, 12.529], [7.717, 8.217, 6.448], [4.237, 5.76, 9.707], [3.365, 7.484, 7.978], [2.111, 4.739, 6.498], [1.066, 7.943, 11.848], [8.258, 4.146, 8.959], [6.875, 0.624, 7.509], [3.033, 4.495, 7.793], [9.944, 7.774, 8.062], [4.726, 9.809, 12.498], [0.34, 2.765, 11.67], [5.924, 9.937, 6.961], [8.842, 2.826, 8.208], [10.363, 9.489, 9.755], [4.935, 7.755, 5.897], [0.576, 4.932, 6.996], [10.242, 9.147, 5.868], [0.7, 7.185, 10.418], [9.344, 0.23, 9.484], [5.841, 2.633, 9.636], [5.98, 1.523, 8.501], [8.616, 7.877, 10.473], [3.928, 8.582, 11.784], [9.006, 4.215, 10.361], [7.728, 8.739, 12.745], [1.67, 0.915, 8.725], [10.326, 1.927, 6.238], [8.086, 10.448, 8.354], [2.103, 4.056, 10.258], [1.483, 6.832, 12.909], [8.416, 3.606, 20.8], [8.264, 8.968, 20.848], [1.406, 4.712, 24.601], [10.063, 8.027, 16.993], [8.411, 6.157, 23.071], [4.23, 4.181, 17.77], [6.732, 9.15, 18.506], [10.145, 7.882, 20.487], [9.733, 9.018, 18.834], [3.084, 9.116, 18.77], [6.654, 2.322, 22.595], [10.212, 2.464, 20.37], [1.399, 2.269, 24.538], [4.988, 6.422, 20.947], [3.155, 3.565, 24.178], [1.324, 6.418, 20.807], [6.656, 3.572, 24.182], [9.801, 1.198, 18.635], [4.909, 9.963, 24.598], [3.15, 2.353, 20.465], [10.153, 7.564, 22.58], [2.979, 7.965, 20.52], [8.606, 1.135, 20.934], [1.313, 8.929, 20.781], [8.332, 10.355, 19.399], [4.883, 10.4, 18.823], [6.659, 10.292, 22.784], [8.412, 9.969, 24.596], [6.566, 2.593, 20.479], [3.159, 5.036, 22.786], [5.935, 3.059, 15.842], [6.583, 7.835, 20.545], [10.155, 10.291, 22.774], [4.787, 3.708, 20.466], [3.154, 2.314, 22.59], [10.099, 4.0, 18.958], [4.909, 0.906, 23.076], [10.159, 8.818, 24.164], [1.407, 0.903, 23.063], [10.148, 2.318, 22.584], [1.805, 3.779, 20.063], [1.385, 1.351, 20.906], [8.481, 6.392, 20.992], [8.407, 2.276, 24.547], [4.909, 6.154, 23.074], [2.93, 2.565, 12.332], [3.16, 8.817, 24.168], [6.669, 7.57, 22.589], [3.162, 7.563, 22.585], [3.161, 10.288, 22.777], [4.903, 4.715, 24.606], [5.089, 6.753, 17.249], [4.92, 8.972, 20.423], [1.408, 7.521, 24.533], [4.835, 1.135, 20.906], [1.225, 5.375, 18.982], [8.424, 5.096, 19.438], [8.418, 7.526, 24.546], [6.658, 5.042, 22.792], [1.801, 4.361, 14.152], [8.407, 0.91, 23.069], [1.408, 6.149, 23.067], [5.135, 5.311, 19.18], [4.902, 2.272, 24.551], [6.826, 6.491, 19.075], [4.914, 7.522, 24.544], [8.408, 4.72, 24.602], [10.158, 5.036, 22.782], [9.953, 6.497, 18.818], [6.664, 8.819, 24.174], [10.154, 3.566, 24.174], [1.41, 9.963, 24.588], [6.249, 9.48, 13.675], [1.757, 4.64, 17.158], [4.627, 9.193, 17.009], [4.165, 7.309, 12.775], [10.098, 4.29, 15.412], [10.264, 7.163, 15.258], [3.211, 2.694, 15.399], [3.763, 3.734, 13.658], [8.063, 7.493, 16.794], [1.176, 3.543, 15.847], [10.133, 9.963, 16.493], [5.702, 7.755, 14.775], [6.369, 8.118, 16.781], [6.954, 1.34, 15.708], [4.412, 2.623, 16.888], [8.736, 1.708, 16.311], [6.693, 1.09, 13.645], [3.181, 7.559, 15.394], [0.265, 5.786, 14.03], [3.297, 7.762, 17.338], [5.457, 0.956, 17.011], [5.623, 3.421, 13.044], [3.239, 6.462, 18.98], [1.439, 7.413, 17.506], [6.683, 1.082, 19.177], [6.765, 3.991, 18.921]]}, "structure_after_r2SCAN": {"cell_angstrom": [10.5, 10.5, 30.0], "elements": "Si O Si O O O O O O Si O O O O Si Si O Si O Si O O O O Si O Si Si O O Si O O Si Si Si O O O Si O Si O O O Si Si Si Si O O O O O O O O O O O Si Si O O Si O O Si O O O O O O O Hf Hf O O Hf O O O Hf O O Hf O Hf O O Hf O Hf O O Hf Hf O O Hf O O Hf O O O O Hf Hf Hf O O O O O Hf O Hf O O O O O O O O Hf Hf O O O Hf Hf Hf O O O O O O Hf Hf O Sn O O O O O O Sn O Nb O O Nb Sn Nb O O O Sn Nb O O O O O O", "tags": "00010100001101010001111001111001111101100101001000011001000111011110001111212111112121212121211111221211212122221112212222211211122122121222122211111111111111111111111111", "positions_angstrom": [[9.522, 5.212, 6.616], [1.116, 10.161, 7.827], [8.882, 2.516, 6.61], [0.957, 1.833, 16.564], [2.77, 6.05, 5.784], [8.295, 2.86, 12.526], [8.828, 3.955, 5.833], [6.67, 3.954, 9.182], [2.35, 8.626, 5.902], [1.227, 9.735, 6.237], [10.321, 8.858, 12.315], [9.716, 5.042, 12.653], [7.623, 1.512, 6.343], [4.533, 8.272, 10.305], [9.323, 7.994, 6.556], [3.411, 4.409, 9.346], [2.025, 3.406, 5.522], [4.542, 7.228, 9.067], [2.175, 1.933, 7.572], [10.137, 1.013, 17.009], [8.604, 0.094, 10.959], [0.019, 1.328, 9.162], [3.797, 1.673, 18.567], [5.944, 7.46, 8.248], [6.15, 8.318, 6.868], [2.411, 8.949, 11.669], [8.85, 9.087, 11.623], [10.046, 7.941, 9.625], [2.297, 1.326, 10.164], [8.635, 5.38, 7.984], [1.447, 2.0, 6.115], [7.05, 9.817, 15.542], [6.346, 1.967, 11.02], [4.372, 6.976, 14.365], [9.507, 3.701, 11.81], [1.897, 2.672, 11.107], [1.71, 0.561, 5.394], [4.34, 3.139, 9.683], [4.501, 5.398, 14.512], [3.375, 7.465, 6.352], [9.518, 6.581, 5.774], [6.749, 2.382, 12.532], [7.717, 8.217, 6.448], [4.241, 5.762, 9.708], [3.365, 7.484, 7.978], [2.111, 4.739, 6.498], [1.117, 7.98, 11.853], [8.258, 4.146, 8.959], [6.875, 0.624, 7.509], [3.033, 4.495, 7.793], [9.944, 7.774, 8.062], [4.808, 9.822, 12.492], [0.357, 2.774, 11.669], [5.924, 9.937, 6.961], [8.842, 2.826, 8.208], [10.375, 9.506, 9.74], [4.935, 7.755, 5.897], [0.576, 4.932, 6.996], [10.242, 9.147, 5.868], [0.763, 7.234, 10.414], [9.348, 0.239, 9.471], [5.845, 2.635, 9.636], [5.98, 1.523, 8.501], [8.667, 7.88, 10.493], [3.98, 8.602, 11.795], [9.009, 4.219, 10.363], [7.779, 8.767, 12.757], [1.67, 0.915, 8.725], [10.326, 1.927, 6.238], [8.086, 10.448, 8.354], [2.103, 4.063, 10.244], [1.513, 6.865, 12.915], [8.53, 3.677, 20.845], [8.375, 9.049, 20.877], [1.527, 4.798, 24.638], [10.179, 8.056, 17.033], [8.532, 6.243, 23.108], [4.379, 4.25, 17.776], [6.863, 9.222, 18.481], [10.268, 7.944, 20.514], [9.839, 9.063, 18.864], [3.215, 9.162, 18.79], [6.775, 2.407, 22.632], [10.328, 2.516, 20.413], [1.52, 2.354, 24.575], [5.093, 6.505, 20.981], [3.276, 3.65, 24.214], [1.445, 6.479, 20.83], [6.777, 3.657, 24.218], [9.927, 1.244, 18.652], [5.03, 10.048, 24.635], [3.279, 2.413, 20.498], [10.274, 7.65, 22.617], [3.115, 8.02, 20.544], [8.728, 1.205, 20.955], [1.442, 8.978, 20.794], [8.447, 10.421, 19.422], [4.996, 10.442, 18.796], [6.78, 10.377, 22.821], [8.533, 10.055, 24.632], [6.679, 2.647, 20.515], [3.28, 5.121, 22.823], [6.087, 3.093, 15.876], [6.709, 7.902, 20.585], [10.276, 10.376, 22.811], [4.901, 3.777, 20.5], [3.275, 2.4, 22.627], [10.228, 4.053, 19.022], [5.03, 0.991, 23.112], [10.28, 8.904, 24.201], [1.528, 0.988, 23.1], [10.268, 2.404, 22.621], [1.959, 3.848, 20.081], [1.504, 1.426, 20.947], [8.605, 6.464, 21.02], [8.528, 2.362, 24.584], [5.03, 6.239, 23.111], [2.959, 2.618, 12.322], [3.281, 8.902, 24.205], [6.79, 7.655, 22.626], [3.283, 7.648, 22.622], [3.282, 10.373, 22.814], [5.024, 4.8, 24.643], [5.2, 6.796, 17.268], [5.068, 9.051, 20.427], [1.529, 7.607, 24.57], [4.96, 1.224, 20.961], [1.347, 5.428, 19.008], [8.541, 5.149, 19.479], [8.539, 7.611, 24.583], [6.779, 5.128, 22.829], [1.892, 4.424, 14.16], [8.528, 0.995, 23.106], [1.529, 6.234, 23.104], [5.252, 5.366, 19.226], [5.023, 2.357, 24.588], [6.934, 6.556, 19.108], [5.035, 7.608, 24.581], [8.529, 4.805, 24.639], [10.278, 5.122, 22.818], [10.069, 6.55, 18.828], [6.785, 8.905, 24.211], [10.275, 3.651, 24.21], [1.531, 10.048, 24.625], [6.311, 9.506, 13.693], [1.872, 4.654, 17.194], [4.735, 9.239, 16.989], [4.212, 7.336, 12.791], [10.22, 4.297, 15.419], [10.392, 7.154, 15.318], [3.328, 2.761, 15.405], [3.81, 3.782, 13.649], [8.174, 7.531, 16.805], [1.305, 3.565, 15.868], [10.23, 9.991, 16.514], [5.782, 7.795, 14.78], [6.483, 8.16, 16.803], [7.065, 1.355, 15.716], [4.547, 2.694, 16.9], [8.834, 1.729, 16.348], [6.745, 1.106, 13.657], [3.278, 7.563, 15.425], [0.322, 5.796, 14.034], [3.418, 7.797, 17.358], [5.58, 1.001, 17.014], [5.66, 3.418, 13.069], [3.367, 6.505, 19.004], [1.563, 7.461, 17.554], [6.788, 1.133, 19.219], [6.882, 4.044, 18.97]]}, "run_times": ["melt and quench of 2 cells with the learned potential PET-MAD, 64 runs (170 atoms): 2,131 to 8,545 s each on 4 vCPUs (AMD EPYC, Intel Xeon).", "r²SCAN relaxation, 128 runs (170 atoms): 104 to 881 s each on 16 vCPUs (AMD EPYC, Intel Xeon).", "HSE06 single point, 3 runs (170 atoms): 659 to 1,040 s each on 16 vCPUs (AMD EPYC, Intel Xeon)."]}